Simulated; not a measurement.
{"step": "H in the O vacancy → the vacancy + H on a nearby anion, in a cell of charge +1", "site": "a vacancy of O", "place": "2.5 Å into the bixbyite In₂O₃ from interface 2, bixbyite In₂O₃(001) over amorphous Al₂O₃", "stack": "amorphous Al₂O₃ on bixbyite In₂O₃(001)", "series": ["the reactions of one O vacancy (at O94, a vacancy of O) in a stack of amorphous Al₂O₃ on bixbyite In₂O₃(001), by the reagent", "the step H in the O vacancy → the vacancy + H on a nearby anion, in a cell of charge +1, at the O vacancy of bixbyite In₂O₃ in a stack of amorphous Al₂O₃ on bixbyite In₂O₃(001), by its depth at interface 2, bixbyite In₂O₃(001) over amorphous Al₂O₃"], "model": "The clean cell has 230 atoms and is 10.2 × 10.2 Å in the plane. It repeats 15 Å of bixbyite In₂O₃ and 12 Å of amorphous Al₂O₃, with no vacuum. The periodic stack has 15 Å of bixbyite In₂O₃(001), at its own lattice, and 12 Å of amorphous Al₂O₃, with two abrupt interfaces and no hydrogen. The glass was melted and quenched between the crystal's faces, with springs to keep the crystal whole, on the learned potential NEP89, and then annealed on the learned potential PET-MAD, while a restraint kept the layers from polarising along the normal. This one was chosen from 8 that r²SCAN relaxed, by their energies, gaps, built-in fields and odd coordinations. r²SCAN aged it by keeping whichever of 140 local disturbances lowered it, and relaxed its atoms and its period. It is one model of many possible local structures. The disorder of so small a cell leaves a built-in field of about 0.5 V/nm in the film, in HSE06, which shifts its levels with depth.", "method": "Plane-wave PAW DFT in our DFT code, with waves that fade out about a cutoff of 510 eV and end at 561, the one k-point (¼, ¼, ¼) and 0.01 eV of Gaussian smearing. A model of springs sketched routes for this step, with its possible partners and the sides from which they meet. A learned potential followed those, and proposed 4 routes. The meta-GGA r²SCAN took a single point at each one's top, and relaxed the ends of each, with all atoms free in a fixed lattice. It ran a climbing-image nudged elastic band of five inner images on 2 of them, and the one with about the lowest top is given, with a preference for the named bonds and for low ends. The screened hybrid HSE06 then relaxed that route's ends and band again. The values in the double range-separated hybrid HISS are single points on HSE06's structures. A charge's periodic images are removed by this study's own solution of Komsa and Pasquarello's model for layered dielectrics. A band edge is the bulk's in the same functional, lined up by the potential in its layer. Every functional's start, top and end were solved with a search for lower electronic states. This is one step at one site of one model, and another mechanism can be lower. The energies have no vibrations, tunnelling or temperature.", "known_errors": "Against 10 measured activation energies of H₂'s reaction with dangling bonds and of the H's loss, with zero-point terms, HSE06 was 0.35 eV off on average (16% of their size). That missed our marks, but beat predicting no change between like cases. The others' mean misses were: HISS 0.36 eV (17%), r²SCAN 0.39 eV (18%). At the Si and Ge of a channel, its barriers counted from H₂ in the gas were on average 0.33 eV too low (21%), and its energies to free an H atom 0.48 eV too high (18%). Some of the measured barriers count from H₂ dissolved in the oxide, which could move that first error by 0.1 eV (6%) either way. Those are all in Si, SiGe, SiC or SiO₂, and no other material's, passivant's or step's energy was checked. In 162 cases drawn at random, a wider search from another seed found a top over 0.1 eV lower in r²SCAN for 11, by up to 1.05 eV (65% of its barrier). In 124 cases, VASP's r²SCAN barrier on the same structures differed by 0.01 eV on average (0.9%).", "notes": ["In r²SCAN another route's end, with the products placed otherwise, lies 0.78 eV under this one's, so the barrier from there is that much higher.", "The two paths differ in whether In3–O212 changes, so some of the functionals' spread may come from that."], "conventions": "The reaction energy is the end's less the start's. Each is this route's own local minimum, with the reactants or the products side by side, and their lowest form can lie well under it. Atoms keep their numbers in the clean stack, but for added ones and the site's own H, which follow those, and z runs across the layers. Each near atom is given in one periodic image, so a bond may cross the cell's edge. An IAO charge is an atom's charge in our DFT code's intrinsic atomic orbitals. This thin cell's gap is wider than the bulk's, so it can hold a carrier on atoms that it would leave in a thick layer.", "bonds_in_HSE06": {"broken": ["In1–H231", "In12–O95", "In15–H231"], "formed": ["In3–O212", "O95–H231"]}, "barrier_eV": {"HSE06": 1.77, "HISS": 2.07, "r²SCAN": 1.74}, "reverse_barrier_eV": {"HSE06": 0.77, "HISS": 0.81, "r²SCAN": 0.67}, "reaction_energy_eV": {"HSE06": 1.0, "HISS": 1.27, "r²SCAN": 1.07}, "agreement_of_the_functionals": {"spread_of_the_barrier": "0.33 eV, or 19% of HSE06's barrier", "all_give_the_reaction_energy_one_sign": true}, "paths": {"HSE06": {"distance_along_it_angstrom": [0.0, 0.47, 0.92, 1.43, 1.81, 2.2, 2.59], "uncorrected_energy_eV": [0.0, 0.12, 0.75, 1.76, 1.19, 1.03, 0.99], "lengths_angstrom": {"In1–H231": [2.03, 2.07, 2.14, 2.35, 2.57, 2.69, 2.75], "In3–O212": [2.59, 2.6, 2.57, 2.53, 2.45, 2.33, 2.26], "In12–O95": [2.26, 2.25, 2.46, 2.82, 2.97, 2.87, 2.78], "In15–H231": [2.08, 2.1, 2.13, 2.14, 2.27, 2.38, 2.45], "O95–H231": [2.8, 2.53, 2.03, 1.37, 1.0, 0.98, 0.97]}}, "r²SCAN": {"distance_along_it_angstrom": [0.0, 0.42, 0.92, 1.4, 1.73, 2.1, 2.48], "uncorrected_energy_eV": [0.0, 0.11, 0.8, 1.73, 1.28, 1.1, 1.06], "lengths_angstrom": {"In1–H231": [2.02, 2.04, 2.12, 2.34, 2.54, 2.68, 2.74], "In12–O95": [2.26, 2.24, 2.43, 2.76, 2.92, 2.86, 2.77], "In15–H231": [2.07, 2.08, 2.1, 2.12, 2.23, 2.38, 2.45], "O95–H231": [2.79, 2.54, 1.99, 1.37, 1.01, 0.98, 0.98]}}}, "hydrogen's_vibrations_in_r²SCAN": {"moving_atoms_with_all_others_held": ["H231"], "harmonic_modes_per_cm": {"start": [633, 769, 1155], "top": ["1408i", 711, 1120], "end": [727, 857, 3374]}, "zero_point_energy_to_add_eV": {"barrier": {"H": -0.045, "D": -0.032}, "reverse_barrier": {"H": -0.194, "D": -0.137}, "reaction_energy": {"H": 0.149, "D": 0.105}}}, "rates": {"about": "Estimates as (kT/h) exp(−barrier/kT), with any zero-point term above, and with no entropy or tunnelling. They are for atoms that already lie as at that end, so the supply of a reactant isn't in them. A barrier under 0.15 eV has none, nor has a path with no top between its ends, or an end that is held or that lies over a dip. The isotope ratio is from the harmonic partition functions of the modes above. An error of 0.1 eV is a factor of 18 at 125 °C, and of 6 at 400 °C.", "forward at 125 °C": {"log10_per_second": {"HSE06": -8.9, "HISS": -12.7, "r²SCAN": -8.5}, "spread_in_decades": 4.2, "rate_over_that_with_D_for_every_moving_H": 1.6}, "forward at 400 °C": {"log10_per_second": {"HSE06": 0.2, "HISS": -2.0, "r²SCAN": 0.5}, "spread_in_decades": 2.5, "rate_over_that_with_D_for_every_moving_H": 1.5}, "reverse at 125 °C": {"log10_per_second": {"HSE06": 5.6, "HISS": 5.1, "r²SCAN": 6.9}, "spread_in_decades": 1.8, "rate_over_that_with_D_for_every_moving_H": 5.4}, "reverse at 400 °C": {"log10_per_second": {"HSE06": 8.8, "HISS": 8.5, "r²SCAN": 9.6}, "spread_in_decades": 1.1, "rate_over_that_with_D_for_every_moving_H": 2.8}}, "electrons_in_HSE06": {"gap of bixbyite In₂O₃, eV": 2.6, "start": {"iao_charges": {"H231": -0.23, "In15": 1.16, "In1": 1.17, "In6": 1.27, "In11": 1.2, "O95": -0.81}, "localised orbitals over the valence edge of bixbyite In₂O₃": [{"eV": 5.47, "spin": "both", "filling": 0.0, "largest_shares": {"In6": 0.12, "H231": 0.05, "O174": 0.04, "O108": 0.04}}]}, "top": {"iao_charges": {"H231": 0.11, "In15": 1.14, "In1": 1.03, "In6": 1.18, "In11": 1.17, "O95": -0.79}, "localised orbitals over the valence edge of bixbyite In₂O₃": [{"eV": 1.61, "spin": "both", "filling": 1.0, "largest_shares": {"H231": 0.26, "O95": 0.16, "In1": 0.08, "O112": 0.05}}, {"eV": 5.4, "spin": "both", "filling": 0.0, "largest_shares": {"In6": 0.14, "H231": 0.07, "O108": 0.05, "O174": 0.04}}]}, "end": {"iao_charges": {"H231": 0.37, "In15": 0.98, "In1": 1.0, "In6": 1.18, "In11": 1.12, "O95": -0.74}, "localised orbitals over the valence edge of bixbyite In₂O₃": [{"eV": 1.98, "spin": "both", "filling": 1.0, "largest_shares": {"In15": 0.14, "In1": 0.12, "H231": 0.08, "In11": 0.07}}, {"eV": 5.29, "spin": "both", "filling": 0.0, "largest_shares": {"In6": 0.14, "In1": 0.04, "O108": 0.04, "In15": 0.04}}]}}, "ends_in_HSE06": {"start": [{"atom": "H231", "bonds_angstrom": {"In1": 2.031, "In15": 2.076}, "bond_angles_degrees": [141.2]}, {"atom": "In15", "bonds_angstrom": {"H231": 2.076, "O95": 2.124, "O78": 2.169, "O64": 2.178, "O79": 2.178, "O61": 2.193}}, {"atom": "In1", "bonds_angstrom": {"H231": 2.031, "O220": 2.101, "O173": 2.119, "O112": 2.135, "O106": 2.221, "O90": 2.244}}, {"atom": "In6", "bonds_angstrom": {"O109": 2.021, "O108": 2.099, "O112": 2.119, "O174": 2.188}, "bond_angles_degrees": [88.0, 89.1, 96.5, 101.5, 134.1, 157.5]}, {"atom": "In11", "bonds_angstrom": {"O91": 2.069, "O77": 2.083, "O64": 2.179, "O76": 2.188, "O106": 2.2}}, {"atom": "O95", "bonds_angstrom": {"In15": 2.124, "In4": 2.144, "In3": 2.177, "In12": 2.262}, "bond_angles_degrees": [95.6, 99.0, 100.0, 100.8, 123.6, 130.0]}], "end": [{"atom": "H231", "bonds_angstrom": {"O95": 0.974}}, {"atom": "In15", "bonds_angstrom": {"O64": 2.167, "O78": 2.186, "O79": 2.212, "O61": 2.227, "O95": 2.233}}, {"atom": "In1", "bonds_angstrom": {"O220": 2.131, "O112": 2.16, "O173": 2.165, "O106": 2.232, "O90": 2.275}}, {"atom": "In6", "bonds_angstrom": {"O109": 2.044, "O112": 2.122, "O108": 2.123, "O174": 2.28, "O91": 2.398}}, {"atom": "In11", "bonds_angstrom": {"O91": 2.093, "O77": 2.096, "O64": 2.193, "O76": 2.214, "O106": 2.216}}, {"atom": "O95", "bonds_angstrom": {"H231": 0.974, "In4": 2.205, "In15": 2.233, "In3": 2.336}, "bond_angles_degrees": [85.6, 90.6, 95.8, 100.3, 128.0, 131.7]}]}, "near_atoms_in_HSE06_angstrom": {"start": {"H231": [0.53, -0.87, 0.48], "O95": [-1.14, 1.37, 0.44], "In15": [-0.2, 0.31, 2.02], "In1": [-0.07, -2.25, -0.88], "O220": [-1.44, -0.96, -1.81], "In6": [2.45, 0.19, -1.28], "O174": [0.89, 1.46, -2.13], "In3": [-2.65, 0.49, -0.87], "In4": [-0.35, 2.83, -0.91], "O112": [1.66, -1.65, -1.98], "O78": [-1.51, -1.25, 2.77], "O64": [1.27, -0.89, 3.08], "O192": [-1.84, 1.83, -2.34], "O79": [1.15, 1.87, 2.73], "In11": [2.11, -2.32, 1.67], "Al137": [-0.41, 0.97, -3.44], "O90": [-1.45, -3.21, 0.6], "O91": [3.46, -1.24, 0.53], "O61": [-1.63, 1.51, 3.17], "O106": [1.37, -3.65, 0.08], "O92": [1.13, 3.75, 0.41], "In12": [-2.43, 2.82, 1.6], "O89": [-3.94, 1.86, 0.24], "O105": [-1.64, 4.16, 0.08], "In18": [-0.16, -2.23, 4.17], "O212": [-3.68, -0.28, -3.11]}, "top, those over 0.1 Å from the start": {"H231": [0.0, 0.0, 0.0], "O95": [-0.86, 1.04, 0.24], "In6": [2.39, 0.11, -1.15]}, "end, those over 0.1 Å from the start": {"H231": [-0.49, 0.47, -0.41], "O95": [-0.97, 1.11, 0.14], "In15": [-0.12, 0.18, 1.99], "In1": [-0.05, -2.22, -0.77], "In6": [2.42, 0.12, -1.14], "In3": [-2.86, 0.46, -1.05], "In4": [-0.37, 2.89, -1.01], "O64": [1.29, -0.94, 3.21], "O61": [-1.64, 1.47, 2.98], "In12": [-2.52, 2.87, 1.64]}}, "other_routes_in_r²SCAN": ["Its top lies 0.10 eV over the given one's."], "run_times": ["r²SCAN relaxation in our DFT code (230 atoms): 73 s on 16 vCPUs (AMD EPYC).", "r²SCAN single point with a search for lower states in our DFT code, 4 runs (230 atoms): 100 to 203 s each on 16 vCPUs (AMD EPYC, Intel Xeon).", "sketches of the reaction's routes from a model of springs: 5 s on 2 vCPUs (AMD EPYC).", "searches for saddles and their ends with a learned potential, and not DFT (230 atoms): 36 s on one shared H100.", "r²SCAN single point in our DFT code, 4 runs (230 atoms): 31 to 89 s each on 16 vCPUs (AMD EPYC, Intel Xeon).", "r²SCAN relaxation of a reaction's end in our DFT code, 8 runs (230 atoms): 68 to 145 s each on 16 vCPUs (AMD EPYC, Intel Xeon).", "r²SCAN elastic band in our DFT code, 2 runs (230 atoms): 345 to 1,369 s each on 16 vCPUs (AMD EPYC, Intel Xeon).", "HSE06 relaxation in our DFT code (230 atoms): 186 s on 16 vCPUs (AMD EPYC).", "HSE06 single point with a search for lower states in our DFT code (230 atoms): 371 s on 32 vCPUs (AMD EPYC).", "HSE06 relaxation of a reaction's end in our DFT code, 2 runs (230 atoms): 10 to 12 s each on one H200.", "HSE06 elastic band in our DFT code (230 atoms): 70 s on one H200.", "HSE06 single point with a search for lower states in our DFT code, 3 runs (230 atoms): 27 to 35 s each on one H200.", "HISS single point with a search for lower states in our DFT code, 3 runs (230 atoms): 44 to 75 s each on one H200.", "HISS single point with a search for lower states in our DFT code (230 atoms): 462 s on 32 vCPUs (AMD EPYC).", "r²SCAN displacements of hydrogen in our DFT code, 3 runs (230 atoms): 99 to 249 s each on 16 vCPUs (AMD EPYC, Intel Xeon)."]}